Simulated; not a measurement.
{"material": "amorphous SiO₂/largely crystalline HfO₂ with an oxide layer of 50% Sn and 50% Te", "family": "dipole layers between amorphous silica and largely crystalline hafnia", "design": {"dopant": "Sn", "codopant": "Te", "share": 50}, "added_cations_1e14_per_cm2": {"Sn": 3.63, "Te": 3.63}, "method": "Learned potentials made this structure. NEP89 quenched the two films, and PET-MAD relaxed them, and then, with every mass set to 25 u, melted the middle of the stack at 5000 K, held it at 3200 K for 4.5 ps, cooled it to 1400 K in 9 ps and then to 100 K, and relaxed it. r²SCAN at 500 eV (PAW, Γ point, dipole correction) then relaxed it for up to 12 steps, towards 0.12 eV/Å. Atoms tagged 0 stayed where the potentials put them, and those tagged 2 moved as one body. The undoped stacks' and crystalline oxides' values were calculated beforehand in the DFT code, with the same PAW files. A threshold shift is the vacuum step of a blank, which is the same stack with a layer of HfO₂, less this stack's.", "check_against_measurements": "This method missed its check: for six elements, differences between mean shifts were 0.32 V off, where 0.25 was allowed and predicting no change gives 0.44. That supports a large change's direction, and not its size. The other quantities are unchecked. No measured shift was compared for Sn. No measured shift was compared for Te.", "limits": "There is no silicon channel, gate metal or fixed charge, and the layer was put at the interface by hand. The potentials have no explicit long-range electrostatics. PET-MAD's energies favour large dipoles more than r²SCAN's do, so it probably exaggerates differences between layers. The slab's free faces can set its gap. The melt's height is fixed by an assumed volume for each oxide, which the added thickness mostly repeats.", "note": "This is one small glass. Its step scatters from glass to glass by 0.6 to 1.2 V, depending on the layer, so only the mean of many is a prediction. A state's shares are as the DFT code divides it among the atoms, and another division would give other shares.", "zero_of_the_shifts": "The blank only adds HfO₂ to HfO₂, which should shift nothing, yet its vacuum step lies 0.26 ± 0.05 V from that of the stack with no layer, for an unknown cause. So the zero of these shifts is unsure by about that much, and those from the blank were mostly more negative than the measured ones.", "threshold_shift_of_all_cells_V": {"mean": -0.39, "standard_error": 0.078, "cells": 126, "mean_from_the_stack_with_no_layer": -0.134}, "r2SCAN": {"vacuum_step_hafnia_less_silica_eV": -1.493, "slab_gap_eV": 3.774, "highest_filled_state_shares": {"O": 0.93, "Si": 0.0, "Hf": 0.04, "Te": 0.03, "Sn": 0.01}, "lowest_empty_state_shares": {"O": 0.52, "Si": 0.02, "Hf": 0.01, "Te": 0.2, "Sn": 0.25}, "threshold_shift_V": -0.125, "largest_force_left_eV_per_angstrom": 0.103, "dopants": {"Sn": {"effective_coordination_number": 5.32, "oxygen_bond_angstrom": 2.048, "share_of_its_oxygens_on_Si": 0.14, "share_of_its_oxygens_on_Hf": 0.62}, "Te": {"effective_coordination_number": 3.46, "oxygen_bond_angstrom": 1.929, "share_of_its_oxygens_on_Si": 0.38, "share_of_its_oxygens_on_Hf": 0.08}}, "Si_O_Si_bridges": 42, "oxygens_on_one_Si": 12, "O_O_bonds": 0}, "structure_from_the_learned_potentials": {"cell_angstrom": [10.5, 10.5, 30.0], "elements": "O O O O Si O Si O O O O O Si O O Si Si Si O Si Si O O O Si O Si O O Si O O O Si O O O O O Si Si O O Si O O O O O Si Si O O O O O O Si Si O Si O O O Si Si O O Si O O Si O O Hf Hf O O O O O O O O O Hf Hf O Hf O Hf Hf Hf Hf O O Hf O Hf O O O O O O O O Hf Hf O Hf Hf Hf O O O Hf O O O O O O Hf O Hf O O O O O O Hf Hf O O O Hf O O O O Hf Hf O Te Sn O Sn Te O O O O O Te O Sn O O O O O Te O O O Sn", "tags": "101100001101111010111001000011101101111100010001011101000000111001010010112112121122211212111222212212111212222211222221211211111212212111122212111111111111111111111111", "positions_angstrom": [[2.305, 7.596, 10.333], [8.443, 6.073, 7.928], [6.933, 7.414, 11.955], [5.296, 9.694, 11.832], [9.724, 2.888, 8.41], [2.887, 0.908, 8.114], [4.263, 3.494, 7.082], [10.034, 6.24, 5.919], [0.716, 9.458, 10.214], [2.472, 9.244, 12.437], [4.219, 4.968, 6.415], [9.955, 6.603, 10.211], [3.681, 1.704, 9.273], [4.895, 7.501, 10.451], [4.824, 0.084, 19.086], [7.697, 0.242, 5.94], [1.997, 2.101, 11.836], [8.454, 5.959, 6.295], [6.577, 1.447, 11.618], [2.584, 4.961, 12.139], [5.433, 8.065, 11.885], [3.634, 6.554, 8.277], [2.22, 6.694, 6.113], [0.563, 2.496, 11.204], [1.938, 1.7, 7.028], [7.77, 4.581, 5.705], [6.352, 8.117, 6.199], [4.83, 7.526, 6.055], [7.754, 5.342, 10.388], [5.904, 0.27, 10.764], [8.678, 2.702, 12.323], [3.028, 2.708, 6.326], [8.916, 8.747, 8.994], [9.012, 5.6, 9.35], [8.655, 2.882, 7.222], [9.108, 1.992, 9.611], [3.711, 9.988, 15.329], [3.456, 5.404, 10.844], [2.798, 3.397, 12.342], [9.572, 1.915, 11.15], [7.491, 9.409, 8.583], [9.236, 10.458, 5.496], [0.541, 7.594, 8.013], [1.528, 8.607, 11.329], [6.641, 9.567, 5.467], [3.904, 3.24, 8.674], [10.012, 4.357, 9.044], [6.931, 9.818, 9.996], [6.643, 8.289, 7.782], [3.59, 6.737, 9.898], [7.58, 5.939, 11.901], [3.363, 1.468, 17.265], [7.672, 0.173, 7.574], [0.464, 7.792, 12.263], [0.144, 10.117, 7.781], [0.609, 8.67, 5.612], [5.844, 3.1, 6.911], [0.024, 8.908, 8.861], [0.727, 7.261, 6.413], [7.322, 1.73, 5.387], [10.403, 6.385, 11.756], [1.331, 0.39, 15.985], [1.008, 5.237, 11.883], [1.306, 0.767, 5.856], [0.179, 10.134, 6.15], [2.825, 0.117, 16.561], [0.671, 2.4, 7.829], [10.301, 5.795, 17.262], [3.73, 6.478, 6.679], [7.495, 7.1, 5.653], [5.055, 0.937, 9.569], [7.357, 3.101, 6.294], [7.652, 5.471, 20.726], [9.854, 8.726, 16.952], [7.501, 7.17, 24.184], [1.307, 3.669, 20.466], [1.099, 3.542, 14.927], [8.649, 1.92, 24.612], [2.747, 3.708, 19.016], [8.975, 3.671, 22.799], [2.919, 5.624, 13.609], [6.946, 2.466, 14.319], [3.399, 5.416, 24.61], [1.001, 3.667, 22.607], [0.962, 8.919, 24.565], [0.908, 0.091, 20.561], [9.179, 2.117, 19.108], [8.65, 8.918, 24.613], [6.579, 3.751, 20.429], [6.25, 3.672, 22.6], [3.837, 8.782, 19.196], [3.134, 8.515, 14.155], [1.244, 7.208, 20.552], [7.501, 3.67, 24.186], [3.405, 8.923, 24.609], [6.209, 8.921, 24.554], [4.841, 8.922, 23.079], [7.906, 7.08, 18.783], [10.093, 8.92, 23.09], [3.404, 1.92, 24.608], [2.647, 9.446, 17.682], [3.72, 3.67, 22.792], [10.003, 0.158, 19.105], [1.941, 7.572, 15.417], [2.351, 9.026, 20.496], [3.725, 7.17, 22.799], [0.011, 3.618, 18.961], [4.84, 1.922, 23.079], [7.504, 0.169, 24.186], [0.96, 1.921, 24.567], [10.092, 1.921, 23.091], [2.254, 3.668, 24.189], [3.9, 1.988, 19.127], [7.62, 9.068, 20.366], [8.973, 7.173, 22.794], [6.204, 5.421, 24.556], [2.254, 7.17, 24.19], [6.251, 7.168, 22.598], [1.003, 7.173, 22.606], [5.116, 5.337, 20.849], [3.724, 0.173, 22.792], [2.4, 5.477, 20.734], [8.88, 1.867, 17.094], [2.259, 0.17, 24.191], [5.256, 3.691, 18.789], [6.576, 7.171, 20.423], [7.994, 3.842, 18.898], [10.397, 8.896, 21.094], [5.096, 1.985, 20.903], [0.956, 5.424, 24.558], [5.079, 7.187, 19.021], [8.647, 5.423, 24.609], [4.838, 5.42, 23.081], [3.812, 5.455, 19.186], [6.208, 1.923, 24.553], [5.118, 8.886, 20.972], [10.388, 5.43, 20.82], [9.257, 5.487, 19.03], [7.556, 1.772, 20.308], [8.977, 0.17, 22.8], [1.003, 0.169, 22.61], [6.252, 0.169, 22.6], [0.829, 7.457, 17.142], [10.088, 5.423, 23.085], [6.063, 1.93, 17.042], [2.547, 4.766, 15.386], [0.717, 1.632, 14.668], [4.094, 5.274, 17.08], [5.346, 3.773, 16.642], [7.889, 0.988, 13.07], [10.357, 1.959, 20.962], [6.875, 4.728, 15.8], [9.07, 5.997, 12.583], [2.301, 1.592, 20.26], [7.401, 10.247, 18.065], [7.479, 0.793, 16.475], [9.339, 1.229, 14.485], [8.899, 8.911, 18.709], [3.927, 3.478, 15.182], [9.273, 0.421, 11.737], [6.805, 4.926, 12.94], [2.873, 1.506, 10.643], [1.752, 1.145, 13.094], [7.888, 4.103, 14.322], [2.456, 7.04, 18.71], [10.413, 7.473, 19.115], [4.682, 7.668, 13.256], [6.324, 0.146, 20.496]]}, "structure_after_r2SCAN": {"cell_angstrom": [10.5, 10.5, 30.0], "elements": "O O O O Si O Si O O O O O Si O O Si Si Si O Si Si O O O Si O Si O O Si O O O Si O O O O O Si Si O O Si O O O O O Si Si O O O O O O Si Si O Si O O O Si Si O O Si O O Si O O Hf Hf O O O O O O O O O Hf Hf O Hf O Hf Hf Hf Hf O O Hf O Hf O O O O O O O O Hf Hf O Hf Hf Hf O O O Hf O O O O O O Hf O Hf O O O O O O Hf Hf O O O Hf O O O O Hf Hf O Te Sn O Sn Te O O O O O Te O Sn O O O O O Te O O O Sn", "tags": "101100001101111010111001000011101101111100010001011101000000111001010010112112121122211212111222212212111212222211222221211211111212212111122212111111111111111111111111", "positions_angstrom": [[2.342, 7.647, 10.314], [8.443, 6.073, 7.928], [6.95, 7.521, 11.965], [5.254, 9.76, 11.784], [9.724, 2.888, 8.41], [2.887, 0.908, 8.114], [4.263, 3.494, 7.082], [10.034, 6.24, 5.919], [0.696, 9.46, 10.214], [2.487, 9.407, 12.343], [4.219, 4.968, 6.415], [9.999, 6.622, 10.193], [3.702, 1.701, 9.273], [4.891, 7.468, 10.518], [5.378, 0.418, 19.138], [7.697, 0.242, 5.94], [2.082, 2.048, 11.885], [8.454, 5.959, 6.295], [6.622, 1.454, 11.624], [2.572, 4.948, 12.048], [5.437, 8.135, 11.901], [3.634, 6.554, 8.277], [2.22, 6.694, 6.113], [0.659, 2.365, 11.194], [1.938, 1.7, 7.028], [7.77, 4.581, 5.705], [6.352, 8.117, 6.199], [4.83, 7.526, 6.055], [7.766, 5.428, 10.379], [5.931, 0.312, 10.736], [8.752, 2.725, 12.242], [3.028, 2.708, 6.326], [8.914, 8.74, 8.984], [9.035, 5.624, 9.345], [8.655, 2.882, 7.222], [9.158, 1.96, 9.603], [4.03, 10.565, 15.199], [3.401, 5.369, 10.728], [2.829, 3.402, 12.303], [9.646, 1.863, 11.133], [7.491, 9.409, 8.583], [9.236, 10.458, 5.496], [0.541, 7.594, 8.013], [1.56, 8.643, 11.313], [6.641, 9.567, 5.467], [3.904, 3.24, 8.674], [10.012, 4.357, 9.044], [6.938, 9.82, 9.999], [6.643, 8.289, 7.782], [3.594, 6.745, 9.887], [7.596, 6.046, 11.88], [4.109, 2.007, 17.224], [7.672, 0.173, 7.574], [0.566, 7.776, 12.267], [0.144, 10.117, 7.781], [0.609, 8.67, 5.612], [5.844, 3.1, 6.911], [0.024, 8.908, 8.861], [0.727, 7.261, 6.413], [7.322, 1.73, 5.387], [10.439, 6.404, 11.74], [1.811, 1.102, 16.256], [0.98, 5.195, 11.855], [1.306, 0.767, 5.856], [0.179, 10.134, 6.15], [3.355, 0.691, 16.542], [0.671, 2.4, 7.829], [10.741, 6.066, 17.258], [3.73, 6.478, 6.679], [7.495, 7.1, 5.653], [5.119, 0.987, 9.52], [7.357, 3.101, 6.294], [8.155, 5.754, 20.716], [10.33, 9.04, 17.0], [8.023, 7.468, 24.202], [1.764, 3.991, 20.501], [1.222, 3.866, 14.855], [9.171, 2.218, 24.63], [3.244, 3.959, 19.159], [9.497, 3.969, 22.817], [2.992, 5.704, 13.436], [6.981, 2.57, 14.194], [3.92, 5.714, 24.627], [1.523, 3.965, 22.624], [1.484, 9.217, 24.582], [1.403, 0.388, 20.588], [9.682, 2.398, 19.11], [9.172, 9.216, 24.63], [7.058, 4.039, 20.415], [6.772, 3.97, 22.617], [4.339, 9.121, 19.165], [3.335, 9.048, 14.096], [1.742, 7.532, 20.553], [8.023, 3.968, 24.203], [3.926, 9.222, 24.626], [6.73, 9.219, 24.571], [5.362, 9.22, 23.097], [8.377, 7.374, 18.796], [10.614, 9.218, 23.108], [3.926, 2.218, 24.626], [3.313, 10.043, 17.692], [4.242, 3.968, 22.809], [10.497, 0.431, 19.149], [2.292, 8.051, 15.391], [2.844, 9.34, 20.455], [4.247, 7.469, 22.817], [0.503, 3.91, 18.968], [5.362, 2.22, 23.096], [8.026, 0.467, 24.203], [1.482, 2.22, 24.585], [10.614, 2.219, 23.109], [2.776, 3.967, 24.207], [4.416, 2.281, 19.296], [8.134, 9.316, 20.436], [9.495, 7.471, 22.812], [6.726, 5.719, 24.574], [2.776, 7.468, 24.208], [6.773, 7.467, 22.615], [1.525, 7.471, 22.623], [5.625, 5.64, 20.822], [4.246, 0.471, 22.81], [2.894, 5.836, 20.687], [9.472, 2.026, 17.089], [2.781, 0.468, 24.208], [5.721, 3.928, 18.8], [7.034, 7.429, 20.417], [8.492, 4.101, 18.911], [10.903, 9.183, 21.107], [5.617, 2.312, 20.961], [1.478, 5.722, 24.575], [5.543, 7.489, 18.987], [9.168, 5.721, 24.626], [5.36, 5.718, 23.099], [4.278, 5.754, 19.123], [6.73, 2.221, 24.57], [5.617, 9.171, 20.962], [10.886, 5.718, 20.842], [9.72, 5.762, 19.062], [8.056, 2.044, 20.325], [9.499, 0.468, 22.817], [1.524, 0.467, 22.628], [6.774, 0.467, 22.617], [1.256, 7.708, 17.138], [10.61, 5.721, 23.102], [6.741, 2.237, 17.025], [2.735, 4.998, 15.231], [0.853, 1.929, 14.806], [4.321, 5.332, 17.099], [5.395, 3.708, 16.609], [7.942, 1.094, 13.052], [10.846, 2.266, 20.969], [6.802, 4.83, 15.687], [9.083, 6.099, 12.567], [2.803, 1.846, 20.345], [7.926, 10.536, 18.16], [8.021, 0.984, 16.508], [9.5, 1.474, 14.502], [9.396, 9.192, 18.772], [4.04, 3.666, 15.043], [9.297, 0.403, 11.758], [6.807, 5.027, 12.891], [2.981, 1.452, 10.695], [1.848, 1.221, 13.25], [7.861, 4.223, 14.281], [2.925, 7.416, 18.629], [10.882, 7.735, 19.132], [4.719, 7.87, 13.327], [6.883, 0.402, 20.516]]}, "run_times": ["melt and quench of 2 cells with the learned potential PET-MAD, 64 runs (168 atoms): 2,907 to 5,144 s each on 4 vCPUs (AMD EPYC).", "r²SCAN relaxation, 128 runs (168 atoms): 144 to 926 s each on 16 vCPUs (AMD EPYC, Intel Xeon).", "HSE06 single point, 4 runs (168 atoms): 432 to 620 s each on 16 vCPUs (AMD EPYC)."]}